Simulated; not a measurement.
{"formula": "La2ScInO6", "space_group": "P2_1/c", "property": "band gap", "method": {"name": "HSE06, without phonons or spin–orbit coupling, but for the values that name the coupling", "program": "dft"}, "notes": ["Coordinates of k are in the reciprocal axes of the conventional cell."], "structure": {"cell": {"a": 5.706, "b": 5.872, "c": 9.969, "beta": 124.92}, "sites": [["La", "4e", 0.2638, 0.0488, 0.7507], ["Sc", "2a", 0, 0, 0], ["In", "2d", 0.5, 0, 0.5], ["O", "4e", 0.1403, 0.0385, 0.2457], ["O", "4e", 0.2536, 0.7056, 0.0574], ["O", "4e", 0.3504, 0.1971, 0.0545]], "relaxed_in": "r²SCAN", "starting_structure": "a calculated one from the Alexandria database"}, "values": {"band_gap_eV": 5.94, "gap_type": "indirect", "valence_top_at": "zone-boundary point k = (0.5, 0, −1)", "conduction_bottom_at": "Γ", "least_direct_gap_eV": 6.01, "least_direct_gap_at": "zone-boundary point k = (0.5, 0, −1)", "band_gap_with_spin_orbit_eV": 5.94}, "ground_state": {"method": "r²SCAN", "program": "dft", "energy_above_hull_meV_per_atom": 0, "band_gap_eV": 4.81, "magnetic_order": "none"}, "notes_on_the_results": {"notes": ["Spin–orbit coupling doesn't change the gap in r²SCAN on this structure, and so is taken not to change HSE06's."], "on_the_method": {"known_error": "In our tests on crystals other than halides to which it gave 4 to 6 eV, HSE06 missed 14 measured band gaps by 0.4 eV on average, nearly always too narrow, and 28 edges of absorption by as much, either way."}}, "run_times": {"this_property": ["HSE06 single point with band energies (20 atoms, 24 k-points, bands at 6 k-points): 27 s on 16 vCPUs (AMD EPYC).", "r²SCAN+SOC single point with band energies (20 atoms, 36 k-points, with a search for the band edges over many further k-points): 20 s on 16 vCPUs (AMD EPYC).", "Together these used 13 vCPU-minutes.", "Of these, the runs added for a study of the band edges with spin–orbit coupling (methods run: r²SCAN+SOC) used 5.3 vCPU-minutes.", "A calculation may also rest on runs that weren't added for it."]}}